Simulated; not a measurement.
{"formula": "C8H10O5", "space_group": "P2_1", "property": "band gap", "method": {"name": "HSE06, without phonons or spin–orbit coupling, but for the values that name the coupling", "program": "dft", "known_error": "In our tests on crystals of molecules or rare-gas atoms, HSE06's gap was 2 to 4.6 eV narrower than our G₀W₀'s and 3.8 narrower than one measured band gap, though 0.3 above one edge of absorption."}, "notes": ["Coordinates of k are in the reciprocal axes of the conventional cell."], "values": {"band_gap_eV": 4.94, "gap_type": "direct", "valence_top_at": "zone-boundary point k = (0, 0, 0.5)", "conduction_bottom_at": "zone-boundary point k = (0, 0, 0.5)", "least_direct_gap_eV": 4.94, "band_gap_with_spin_orbit_eV": 4.94}, "structure": {"cell": {"a": 8.519, "b": 4.444, "c": 10.851, "beta": 112.73}, "sites": [["C", "2a", 0.0001, 0, 0.1738], ["C", "2a", 0.0128, 0.5883, 0.6971], ["C", "2a", 0.1573, 0.4268, 0.9393], ["C", "2a", 0.1514, 0.4172, 0.6701], ["C", "2a", 0.3164, 0.416, 0.9165], ["C", "2a", 0.3147, 0.4047, 0.7925], ["C", "2a", 0.4047, 0.5354, 0.3449], ["C", "2a", 0.4759, 0.3312, 0.7775], ["H", "2a", 0.0465, 0.8275, 0.7076], ["H", "2a", 0.1041, 0.0996, 0.1538], ["H", "2a", 0.1062, 0.1867, 0.641], ["H", "2a", 0.1514, 0.8892, 0.4683], ["H", "2a", 0.1639, 0.4726, 0.039], ["H", "2a", 0.1823, 0.3819, 0.503], ["H", "2a", 0.3397, 0.3762, 0.2651], ["H", "2a", 0.3192, 0.7184, 0.3442], ["H", "2a", 0.4357, 0.3961, 1.0021], ["H", "2a", 0.4521, 0.4203, 0.4407], ["O", "2a", 0.0346, 0.1937, 0.8684], ["O", "2a", 0.1484, 0.0648, 0.4125], ["O", "2a", 0.1749, 0.5522, 0.5592], ["O", "2a", 0.3828, 0.9073, 0.1465], ["O", "2a", 0.4467, 0.1515, 0.6715]], "relaxed_in": "r²SCAN+rVV10", "starting_structure": "a measured one from the Crystallography Open Database"}, "ground_state": {"method": "r²SCAN+rVV10", "program": "dft", "energy_above_hull_meV_per_atom": 297, "band_gap_eV": 3.87, "magnetic_order": "none"}, "notes_on_the_results": {"notes": ["Spin–orbit coupling doesn't change the gap in r²SCAN on this structure, and so is taken not to change HSE06's.", "The remaining notes are on the crystal's structure and ground state.", "Its volume ends 6% smaller than in the measured structure from which it began. The calculation leaves out thermal and zero-point expansion."]}, "run_times": {"this_property": ["HSE06 single point with band energies (46 atoms, 18 k-points, bands at 7 k-points): 26 s on 16 vCPUs (AMD EPYC).", "r²SCAN single point, 2 runs (46 atoms): 8 s (32 k-points) and 16 s (120 k-points) on 16 vCPUs (AMD EPYC).", "r²SCAN single point with band energies, 3 runs (46 atoms, 32 k-points): from 10 s (bands at 15 k-points) to 17 s (bands at 73 k-points) on 16 vCPUs (AMD EPYC), summing to 38 s.", "r²SCAN+SOC single point with band energies (46 atoms, 32 k-points, with a search for the band edges over many further k-points): 87 s on 16 vCPUs (AMD EPYC).", "Together these used 47 vCPU-minutes.", "Of these, the runs added for a study of the band edges with spin–orbit coupling (methods run: r²SCAN, r²SCAN+SOC) used 40 vCPU-minutes.", "A calculation may also rest on runs that weren't added for it."]}}